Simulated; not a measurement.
{"formula": "ZrVMn4", "space_group": "R3m", "property": "electric field gradients and quadrupole couplings", "method": {"name": "r²SCAN", "program": "dft", "known_error": "In our tests on 74 crystals, none a known magnet or with a U, 83 quadrupole couplings lay typically 10% from the measured ones, but small ones can be far off, and in four salts with nearly degenerate d orbitals Fe's Mössbauer splittings were mostly 1.6 to 3 times too large."}, "notes": ["The gradients are for atoms at rest. Vzz is the tensor's principal value of largest size. A coupling is the size of eQVzz/h, for the isotope's tabulated quadrupole moment Q (Stone, IAEA, INDC(NDS)-0833, 2021). A site's number counts its element's sites in the structure's order.", "The gradients are those of the magnetic state, whose order, uneven filling of the orbitals or slight distortion can give a site a gradient or an asymmetry that the structure's symmetry forbids. Where it makes a site's atoms differ, the largest is given. An NQR line leaves out the hyperfine field of that order, which would split it.", "The remaining notes are on the crystal's structure and ground state.", "r²SCAN can give a metal moments that are too large, or that the real one lacks, and can choose the wrong order.", "r²SCAN's large moments on Mn made several metals' volumes over 5% too large in our tests."], "caution": "Some of these results are doubtful; see the notes after them.", "structure": {"cell": {"a": 5.162, "c": 11.908}, "sites": [["Zr", "3a", 0, 0, 0], ["V", "3a", 0, 0, 0.2552], ["Mn", "3a", 0, 0, 0.6282], ["Mn", "9b", 0.1668, 0.8332, 0.4617]], "relaxed_in": "r²SCAN", "starting_structure": "a calculated one from the Alexandria database"}, "values": {"sites": {"Zr": {"Vzz_1e21_V_per_m2": -2.64, "asymmetry": 0.0, "isotope": "91Zr", "quadrupole_coupling_size_MHz": 11.2, "highest_NQR_line_MHz": 3.36}, "V": {"Vzz_1e21_V_per_m2": -0.45, "asymmetry": 0.0, "Vzz_axis": "along c (towards a neighbouring Zr)", "isotope": "51V", "quadrupole_coupling_size_MHz": 0.569, "highest_NQR_line_MHz": 0.122}, "Mn1": {"Vzz_1e21_V_per_m2": -2.02, "asymmetry": 0.0, "isotope": "55Mn", "quadrupole_coupling_size_MHz": 16.2, "highest_NQR_line_MHz": 4.85}, "Mn2": {"Vzz_1e21_V_per_m2": -2.52, "asymmetry": 0.47, "isotope": "55Mn", "quadrupole_coupling_size_MHz": 20.1, "highest_NQR_line_MHz": 5.79}}}, "ground_state": {"method": "r²SCAN", "program": "dft", "energy_above_hull_meV_per_atom": 141, "magnetic_order": "ferrimagnetic"}, "notes_on_the_results": {"notes": ["By Löwdin's projections, V's d orbitals hold 3.85 electrons, and dxy + dx²−y² − (dxz + dyz)/2 − dz² is +0.04, with z along the axis of Vzz. These counts move charge from anions to cations, so they compare only between sites with like neighbours, and to about 0.03 electron. A positive imbalance makes Vzz more positive, but uneven p orbitals, which aren't counted, often outweigh it.", "At Zr, Mn1 and Mn2, a coarser mesh of k-points may change the gradient by up to a quarter, or by 0.04 × 10²¹ V/m² where it is small.", "The remaining notes are on the crystal's structure and ground state.", "The crystal's relaxation began in space group F-43m with 6 atoms in the primitive cell, and didn't keep that symmetry.", "Against the structure on which the magnetic orders were first compared, the lowest one's relaxation strains the crystal by up to 4.1%."]}, "run_times": {"this_property": ["r²SCAN single point with electric field gradients, 2 runs (6 atoms, spin-polarised): 65 s (13×13×13 k-mesh) and 2.8 min (17×17×17 k-mesh) on 16 vCPUs (Intel Xeon).", "r²SCAN single point (6 atoms, 1,024 k-points, spin-polarised): 2.4 min on 4 vCPUs (Intel Xeon).", "Together these used 72 vCPU-minutes."]}}